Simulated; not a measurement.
{"formula": "Ca2Zn5Al", "space_group": "Cmcm", "property": "relaxed structure and formation energy", "method": {"name": "r²SCAN", "program": "dft", "known_error": "On alloys and other crystals with few anions or none in our tests, it missed measured formation enthalpies by 0.05 eV per atom and volumes by 1.5% on average. Its competing phases and elements may have used any of our builds. Put on one zero, their energies agreed within 0.13 meV per atom in nine of ten, but about one magnetic run in fifty ended in another state."}, "notes": ["A learned potential took the relaxation's first steps, and DFT finished it. No distortion of lower symmetry was looked for, except any that an order of spins or orbitals brings, so the crystal may be unstable against one.", "The hull is built from a list of measured and predicted phases of these elements, in the same method. Most of those were relaxed by a learned potential and then loosely by DFT, which in a few left the potential's cell as it was.", "The states at the Fermi level are averaged over about 0.1 eV.", "A label such as Ca1 counts that element's sites, in the structure's order.", "The formation energy is relative to fcc Ca, hcp Zn and fcc Al.", "Our list of phases has no other structure of this formula, so none was compared."], "structure": {"cell": {"a": 4.382, "b": 15.987, "c": 9.033}, "sites": [["Ca", "4a", 0, 0, 0], ["Ca", "4c", 0, 0.2039, 0.25], ["Zn", "4c", 0, 0.3992, 0.25], ["Zn", "8f", 0, 0.1843, 0.6095], ["Zn", "8f", 0, 0.3475, 0.518], ["Al", "4c", 0, 0.5598, 0.25]], "relaxed_in": "r²SCAN", "before_relaxation": {"source": "a calculated one from the Alexandria database", "space_group": "Cmcm", "cell": {"a": 4.434, "b": 16.213, "c": 9.074}, "sites": [["Ca", "4a", 0, 0, 0], ["Ca", "4c", 0, 0.2021, 0.25], ["Zn", "4c", 0, 0.3994, 0.25], ["Zn", "8f", 0, 0.1865, 0.6083], ["Zn", "8f", 0, 0.3494, 0.5202], ["Al", "4c", 0, 0.5573, 0.25]]}}, "values": {"formation_energy_eV_per_atom": -0.259, "energy_above_hull_meV_per_atom": 52, "cohesive_energy_eV_per_atom": 2.15, "band_gap_eV": 0.0, "states_at_fermi_level_per_eV_per_atom": 0.5, "unenhanced_sommerfeld_coefficient_mJ_per_K2_per_mol_of_atoms": 1.17, "density_g_per_cm3": 4.56, "volume_Å3_per_atom": 19.78, "magnetic_order": "none", "dimensions_of_bonding": 3, "is_polar": false, "nearest_neighbours_Å": {"Zn–Zn": 2.53, "Zn–Al": 2.57, "Ca–Zn": 3.1}, "neighbours": {"Ca1": "10 Zn (2 at 3.11, 4 at 3.28 and 4 at 3.54 Å) and 4 Al at 3.29 Å", "Ca2": "13 Zn at 3.10 to 3.34 Å and 2 Al at 3.18 Å", "Zn1": "6 Zn (2 at 2.56 and 4 at 2.86 Å), 1 Al at 2.57 Å and 5 Ca (1 at 3.12 and 4 at 3.54 Å)", "Zn2": "6 Zn at 2.53 to 2.86 Å and 4 Ca (2 at 3.10, 1 at 3.11 and 1 at 3.26 Å)", "Zn3": "4 Zn (2 at 2.53, 1 at 2.56 and 1 at 2.74 Å), 1 Al at 2.57 Å and 5 Ca (2 at 3.14, 2 at 3.28 and 1 at 3.34 Å)", "Al": "3 Zn at 2.57 Å and 6 Ca (2 at 3.18 and 4 at 3.29 Å)"}, "shortest_distances_of_other_pairs_Å": {"Ca–Ca": 3.97}, "lowest_mixture_of_other_formulas": [{"formula": "CaZn2", "space_group": "Imma", "share_of_atoms": 0.438, "formation_energy_eV_per_atom": -0.318, "structure_is_from": "the Materials Project"}, {"formula": "CaZn2Al2", "space_group": "I4/mmm", "share_of_atoms": 0.312, "formation_energy_eV_per_atom": -0.338, "structure_is_from": "the Materials Project"}, {"formula": "CaZn5", "space_group": "P6/mmm", "share_of_atoms": 0.25, "formation_energy_eV_per_atom": -0.263, "structure_is_from": "the Materials Project"}], "energy_above_that_mixture_meV_per_atom": 52}, "notes_on_the_results": {"notes": ["No lower state came from starting with parallel spins."]}, "run_times": {"relaxation_and_ground_state": ["The learned potential PET-MAD, first guess at the structure, which DFT may not use (16 atoms): 9 s on 4 vCPUs (AMD EPYC).", "r²SCAN single point, 2 runs (16 atoms): 18 s (120 k-points, light settings) and 26 s (48 k-points, spin-polarised) on 4 vCPUs (AMD EPYC).", "r²SCAN single point, 3 runs (16 atoms): from 10 s (120 k-points, spin-polarised, light settings) to 12 s (270 k-points) on 16 vCPUs (AMD EPYC), summing to 32 s.", "r²SCAN relaxation, 2 runs (16 atoms): 13 s (144 k-points, 5 steps) and 21 s (270 k-points, 4 steps) on 16 vCPUs (AMD EPYC).", "r²SCAN single point with band energies (16 atoms, 160 k-points, bands at 166 k-points): 23 s on 16 vCPUs (AMD EPYC).", "Together these used 27 vCPU-minutes."]}}